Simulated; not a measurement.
{"material": "an amorphous solid of 5.0% H, 53.5% N, 41.5% Si by atoms, at 2.8 g/cm³", "nominal_atomic_percent": {"H": 5.0, "N": 53.55, "Si": 41.46}, "how_its_cells_were_made": "Learned potentials (NEPs) cooled 6 melts of about 104 atoms (starting temperature 4000 K) at 8.8 to 140 K/ps, at the stated density. Of several coolings of each, the amorphous one of lowest energy was annealed by the learned potential PET-MAD. The amorphous ones were 2 from NEP89 and 4 from the NEP fitted to PBEsol. VASP, in r²SCAN+rVV10 without spin, then relaxed each glass's atoms at 0 K. Springs hindered gas molecules from forming while it was hot. The density is an input. So fast a quench leaves far more dangling bonds than a real film has, and the composition may really crystallise or unmix.", "cell": "Number 2 of 6. One cell's values scatter about the glass's.", "atoms_in_the_cell": {"H": 5, "N": 55, "Si": 42}, "structure": {"method": "A learned potential's quench, last relaxed in r²SCAN+rVV10 by our DFT code.", "cubic_cell_side_angstrom": 10.505, "positions_angstrom": {"H": [[8.92, 0.69, 8.39], [5.86, 2.31, 7.52], [7.46, 2.74, 2.07], [3.6, 2.16, 5.69], [0.8, 0.25, 5.06]], "N": [[3.1, 2.59, 8.65], [7.82, 8.25, 2.77], [4.27, 5.13, 7.88], [3.89, 1.17, 5.68], [0.99, 7.73, 4.23], [6.48, 9.24, 9.41], [4.09, 7.35, 3.54], [8.56, 3.79, 5.78], [2.93, 9.08, 5.83], [3.91, 10.45, 8.35], [6.52, 0.28, 7.11], [0.54, 4.86, 4.87], [1.56, 5.36, 2.44], [1.51, 4.02, 7.5], [0.11, 8.74, 1.91], [9.09, 10.22, 8.09], [9.75, 2.72, 3.43], [8.91, 7.64, 8.87], [8.36, 2.16, 10.39], [9.26, 5.71, 3.4], [0.08, 3.84, 0.74], [0.16, 1.2, 1.14], [8.42, 0.98, 5.47], [9.15, 4.55, 8.91], [2.04, 2.54, 2.53], [2.21, 6.48, 6.41], [7.08, 5.72, 7.29], [5.58, 1.47, 9.68], [9.89, 6.03, 6.86], [0.35, 8.6, 6.93], [5.08, 8.93, 1.61], [2.56, 5.13, 10.12], [6.2, 2.26, 4.45], [2.84, 0.99, 0.38], [3.17, 7.55, 8.67], [2.61, 7.73, 0.82], [8.75, 9.78, 0.33], [0.28, 0.02, 4.22], [5.0, 7.43, 6.31], [6.42, 3.09, 7.2], [8.76, 0.36, 2.56], [1.24, 9.64, 9.61], [7.97, 8.3, 6.33], [6.55, 5.9, 2.03], [6.53, 2.85, 1.67], [2.57, 9.82, 2.73], [5.38, 9.67, 4.36], [4.41, 1.49, 2.92], [6.24, 4.27, 9.79], [5.17, 6.79, 10.35], [1.5, 0.68, 7.2], [0.38, 1.97, 9.17], [0.14, 6.55, 0.11], [4.51, 4.4, 3.05], [6.61, 6.36, 4.46]], "Si": [[8.97, 0.88, 0.93], [1.01, 9.25, 3.31], [7.9, 10.12, 6.47], [1.13, 5.21, 0.78], [1.16, 0.86, 10.36], [5.79, 0.07, 8.55], [5.28, 5.95, 3.28], [3.57, 8.43, 2.22], [1.51, 2.32, 7.93], [9.03, 6.17, 9.86], [4.39, 8.39, 4.96], [9.4, 7.63, 7.18], [8.64, 4.88, 7.2], [3.45, 6.62, 10.14], [5.27, 8.56, 10.48], [5.42, 2.91, 2.98], [1.58, 7.98, 5.84], [3.25, 9.11, 9.39], [0.42, 2.68, 2.05], [2.73, 4.01, 3.58], [7.32, 2.48, 5.77], [0.96, 5.28, 6.44], [8.22, 9.13, 9.37], [0.51, 6.1, 3.62], [9.72, 3.19, 9.87], [6.3, 9.66, 2.7], [9.39, 1.04, 3.98], [3.73, 6.68, 7.26], [5.06, 0.88, 4.43], [2.91, 4.29, 8.61], [5.96, 4.56, 8.02], [8.92, 9.22, 2.0], [6.67, 6.97, 6.08], [7.76, 6.57, 3.13], [3.87, 1.41, 9.57], [3.08, 0.09, 6.67], [0.89, 8.07, 0.54], [6.65, 2.69, 10.47], [9.54, 4.2, 4.38], [6.54, 5.75, 0.3], [0.43, 9.96, 7.95], [2.93, 1.07, 2.21]]}}, "density": {"method": "It's an input.", "g_per_cm3": 2.8}, "pressure": {"method": "The static pressure at that density, in r²SCAN+rVV10 by our DFT code.", "known_error": "It was within 1.5 GPa of VASP's in 19 films. It depends on the quench, and isn't a prediction of a deposited film's stress.", "gpa": -9.4}, "thermal_conductivity": {"method": "Calculated by the harmonic theory of Allen and Feldman, in r²SCAN+rVV10 without spin, by our plane-wave PAW DFT code. That relaxed the cell's atoms again at its volume, to 0.003 eV/Å, and found its force constants by perturbation theory, at 500 eV and the k-point (¼, ¼, ¼). They were interpolated to 4×4×4 wavevectors, with the long-ranged forces of the Born charges. A mode's diffusivity sums its couplings to the others by the heat flux, and we gave that sum's delta function a Gaussian's standard deviation of 1.8 meV, which is four spacings of the lower half of the modes. The modes have Bose–Einstein statistics, and the structure is frozen at every temperature. Anharmonicity, the long free paths of sound waves, any electrons' heat and a film's interfaces are left out.", "known_error": "It failed its check, and can read far too low. For 17 films of silicon nitride, silicon and carbon at room temperature, it gave a median 0.7 of the measured value, and 0.4 to 1.0 for eight in ten. It told them apart no better than one constant does. Hydrogenated silicon came out at a third of the measured value, and a bulk diamond-like carbon at under a tenth. Three carbon films read 0.8 to 1.5 at room temperature, and 0.4 to 0.9 at 100 K.", "cautions": ["Some of these results are doubtful; see the notes after them."], "at_300_k_w_per_m_k": 1.37, "along_x_y_and_z_at_300_k_w_per_m_k": [1.4, 1.43, 1.28], "by_temperature_w_per_m_k": {"100 K": 0.494, "150 K": 0.81, "200 K": 1.05, "250 K": 1.23, "300 K": 1.37, "400 K": 1.55, "500 K": 1.65, "600 K": 1.71}, "notes_on_the_results": {"cautions": ["In this cell, halving or doubling the Gaussian changes the value at 100 K by 19%."]}}, "dielectric_response": {"method": "Perturbation theory in r²SCAN+rVV10 by our DFT code, on a shifted 2×2×2 mesh, with the ions' part from the harmonic modes at Γ. One soft mode can dominate that part in a cell.", "known_error": "These weren't checked against measurements, and defect levels in a quenched cell's gap can inflate them. In 16 cells the electronic constant was a median 7% above that of a method in VASP, and the static one 11%.", "electronic_dielectric_constant": 4.52, "static_dielectric_constant": 9.23, "mean_born_charges_e": {"H": 0.38, "N": -2.5, "Si": 3.23}}, "run_times": ["r²SCAN+rVV10 relaxation, perturbation theory with a field and Allen–Feldman sums in our DFT code (102 atoms): 647 s on 16 vCPUs (AMD EPYC)."]}